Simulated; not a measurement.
{"film": "amorphous La₂Si₂O₇", "guest": "Sb", "method": "Plane-wave PAW DFT in our DFT code, at Γ, in fixed periodic cells with one added atom of the guest. Many starts were proposed by a learned potential, and r²SCAN found every structure here, with a cutoff of 330 eV, coarse grids and a held total spin. Energies are single points at those structures, with a free spin and the program's search for lower electronic states, in r²SCAN, r²SCAN+rVV10 and PBEsol at 570 eV, and in HSE06 and DD-PBE0 at 510 eV. (The cutoffs are smooth, and the program's warnings quote their upper ends, 10% higher.) Another method may prefer another site, spin or path than r²SCAN's. DD-PBE0 is PBE0 with 1/ε∞ of exact exchange, here 0.31. A full shell with a wide gap was tested for a magnetic state only in r²SCAN. There is no spin–orbit coupling, and no thermal or zero-point term. A cell's highest filled and lowest empty Kohn–Sham levels are given where they lie at the guest, shifted for its images, which can put them outside the gap.", "cells": "The film is modelled by 6 periodic cells, with no surface, which were chosen from 8 for a low energy, a wide gap and few dangling bonds. First the learned potential PET-MAD-S 1.6 quenched them from the melt at a median rate of about 70 K/ps, with springs to keep hot anions from pairing. r²SCAN, in an earlier build of our DFT code, then aged each by keeping whichever of over 100 local disturbances lowered it, and r²SCAN+rVV10 relaxed it to zero stress. This record uses 2 of them.", "check_against_measurements": "We found no measured energy of solution or charge level to check these against. Ten ions' bonds in silica, two silicate glasses and As₂Se₃ were a mean of 3.7% from those in X-ray absorption, and mostly too long, which missed our mark of 3%. The measured ions have compensating charges nearby, which these lack, and six are in a glass of another composition.", "known_errors": "Cells scatter by a median 0.14 eV, and in 10 trials another seed's first search moved the stablest energy by a mean of 0.15 eV (each about 6% of a typical one), and at worst by 0.65 eV. In cells four times as large, 9 energies at charge +1 moved by a mean of 0.02 eV (about 1%), 16 at +2 by 0.10 eV (2%), and 10 at higher charges by 0.25 eV (5%), and at worst by 0.53 eV. About a tenth of charged sites have a potential that is centred away from the guest, and can be further off. VASP's r²SCAN, at the same structures, differed from 21 energies of solution by a mean of 0.04 eV (1.5%). A search twice as hard found a site over 0.1 eV lower for 16 of 81 charges, and ended that much higher for 3. Real films have rarer and deeper sites, and other defects, than a few small cells do, and their density may differ.", "film_alone": {"atoms_in_a_cell": {"La": 20, "O": 70, "Si": 20}, "density_g_per_cm3": 4.71, "r²SCAN_permittivity_at_Γ_as_a_median_of_three_cells": {"static": 13.55, "optical": 3.24}, "gap_at_Γ_eV": {"r²SCAN": 4.78, "r²SCAN+rVV10": 4.72, "PBEsol": 4.19, "HSE06": 6.01, "DD-PBE0": 7.32}}, "definitions": "An energy of solution is that of moving one atom from its own crystal (rhombohedral Sb, relaxed in each semilocal method on a dense mesh), or from the vacuum, to the lowest site found in a cell. Any electrons go to or from the middle of that method's gap. A real contact sets another Fermi level, and each eV higher adds the charge × 1 eV, so a negative energy needn't mean that the metal dissolves. A charge is the whole cell's, and needn't be the guest's oxidation state. Its images are corrected by Kumagai and Oba's scheme. Charges from −1 to +5 were tried. A learned potential relaxed over 100 starts in a cell, in its voids and its bonds, and at each charge r²SCAN relaxed the lowest few and some others. In cell 1 r²SCAN also started from low sites found there for W, Ru and Mg. In cell 2 r²SCAN also started from low sites found there for Mn and Mo. The guest replaces no atom, so a slow reaction with the film could end lower. A charge has values only if r²SCAN leaves no loose electron, hole or spin in the film in at least half of the cells, though the film's own bonds may take up or give a pair of electrons. A level under 0 or over the gap lies in a band. Two of the film's atoms count as bonded up to 0.33 Å over their covalent radii's sum, unless both are Si, Ge, B or P and they share two or more N, O or C neighbours. A bond is listed as broken or made only if their distance also changes by over 0.5 Å, and a metal's contacts with metals, Si or Ge aren't listed.", "stablest_charge_at_mid-gap": {"r²SCAN": "+3", "r²SCAN+rVV10": "+3", "PBEsol": "+3", "HSE06": "+3", "DD-PBE0": "+3"}, "its_mean_energy_of_solution_eV": {"from_its_crystal": {"r²SCAN": 1.07, "r²SCAN+rVV10": 0.73, "PBEsol": 0.95}, "from_the_free_atom": {"r²SCAN": -1.47, "r²SCAN+rVV10": -2.06, "PBEsol": -2.15, "HSE06": -1.54, "DD-PBE0": -1.84}}, "references'_moments_μB": {"the_free_atom": 3.0}, "mean_charge_levels_over_the_valence_edge_eV": {"r²SCAN": {"+5/+3": 1.02, "+3/+1": 2.5, "+1/−1": 3.33}, "r²SCAN+rVV10": {"+5/+3": 1.0, "+3/+1": 2.49, "+1/−1": 3.32}, "PBEsol": {"+5/+3": 0.76, "+3/+1": 2.22, "+1/−1": 3.02}, "HSE06": {"+5/+3": 1.88, "+3/+1": 3.23, "+1/−1": 4.1}, "DD-PBE0": {"+5/+3": 2.65, "+3/+1": 3.96, "+1/−1": 4.85}}, "methods_agree_on": {"the_stablest_charge": true, "the_sign_from_its_crystal": true, "the_sign_from_the_free_atom": true}, "by_charge": {"0": {"mean_from_its_crystal_eV": {"r²SCAN+rVV10": 2.29, "PBEsol": 2.49}, "mean_from_the_free_atom_eV": {"r²SCAN+rVV10": -0.5, "PBEsol": -0.61, "HSE06": 0.37, "DD-PBE0": 0.31}, "r²SCAN_lowest_sites": {"cell 1": {"film's_bonds_changed": {"made": {"La–O": 1}}, "guest's_Bader_charge_e": 0.24, "cell's_moment_μB": 1.0, "guest's_Hirshfeld_moment_μB": 0.56, "highest_filled_level": {"over_the_film's_valence_edge_eV": 2.84, "share_on_the_guest": 0.51}, "lowest_empty_level": {"over_the_film's_valence_edge_eV": 4.13, "share_on_the_guest": 0.47}}, "cell 2": {"from_its_crystal_eV": 2.36, "film's_bonds_changed": {"broken": {"La–O": 9}, "made": {"La–O": 10}}, "neighbours_Å": "O 2.22, O 2.31, La 3.26, La 3.64", "guest's_Bader_charge_e": 0.19, "cell's_moment_μB": 1.0, "guest's_Hirshfeld_moment_μB": 0.63, "highest_filled_level": {"over_the_film's_valence_edge_eV": 1.91, "share_on_the_guest": 0.58}, "lowest_empty_level": {"over_the_film's_valence_edge_eV": 2.94, "share_on_the_guest": 0.56}}}}, "+1": {"mean_from_its_crystal_eV": {"r²SCAN": 1.3, "r²SCAN+rVV10": 1.0, "PBEsol": 1.2}, "mean_from_the_free_atom_eV": {"r²SCAN": -1.24, "r²SCAN+rVV10": -1.79, "PBEsol": -1.9, "HSE06": -1.09, "DD-PBE0": -1.23}, "r²SCAN_lowest_sites": {"cell 1": {"charge_correction_in_that_eV": 0.08, "film's_bonds_changed": {"broken": {"La–O": 1}, "made": {"La–O": 2}}, "neighbours_Å": "O 2.11, O 2.24, O 2.25, La 3.73", "guest's_Bader_charge_e": 0.82, "cell's_moment_μB": 0, "highest_filled_level": {"over_the_film's_valence_edge_eV": 1.97, "share_on_the_guest": 0.55}}, "cell 2": {"from_its_crystal_eV": 1.23, "charge_correction_in_that_eV": 0.02, "film's_bonds_changed": {"broken": {"La–O": 32, "Si–O": 3}, "made": {"La–O": 34, "Si–O": 3}}, "neighbours_Å": "O 2.04, O 2.07, La 3.28, La 3.50", "guest's_Bader_charge_e": 0.77, "cell's_moment_μB": 0, "highest_filled_level": {"over_the_film's_valence_edge_eV": 2.44, "share_on_the_guest": 0.47}}}}, "+2": {"mean_from_its_crystal_eV": {"r²SCAN": 1.31, "r²SCAN+rVV10": 0.98, "PBEsol": 1.27}, "mean_from_the_free_atom_eV": {"r²SCAN": -1.23, "r²SCAN+rVV10": -1.81, "PBEsol": -1.83, "HSE06": -1.18, "DD-PBE0": -1.41}, "r²SCAN_lowest_sites": {"cell 1": {"charge_correction_in_that_eV": 0.38, "film's_bonds_changed": {"broken": {"La–O": 2}, "made": {"La–O": 3}}, "neighbours_Å": "O 2.02, O 2.16, O 2.20", "guest's_Bader_charge_e": 1.4, "cell's_moment_μB": 1.0, "guest's_Hirshfeld_moment_μB": 0.59, "highest_filled_level": {"over_the_film's_valence_edge_eV": 0.79, "share_on_the_guest": 0.54}, "lowest_empty_level": {"over_the_film's_valence_edge_eV": 2.19, "share_on_the_guest": 0.54}, "atoms_within_3.6_Å_of_the_guest_xyz": "O 1.72 0.89 0.56; O -0.52 2.09 0.11; O 1.23 -1.76 0.45; O -2.85 0.35 -0.19; O -0.95 -2.92 -0.46; Si 0.19 -3.06 0.68; Si 3.32 0.48 0.67; La -0.89 1.88 2.83; O 1.25 -0.77 -3.28; O -0.08 1.57 -3.23"}, "cell 2": {"from_its_crystal_eV": 0.79, "charge_correction_in_that_eV": 0.23, "film's_bonds_changed": {"broken": {"La–O": 32, "Si–O": 3}, "made": {"La–O": 33, "Si–O": 3}}, "neighbours_Å": "O 1.94, O 2.00", "guest's_Bader_charge_e": 1.26, "cell's_moment_μB": 1.0, "guest's_Hirshfeld_moment_μB": 0.5, "highest_filled_level": {"over_the_film's_valence_edge_eV": 1.88, "share_on_the_guest": 0.46}, "lowest_empty_level": {"over_the_film's_valence_edge_eV": 3.15, "share_on_the_guest": 0.45}}}}, "+3": {"mean_from_its_crystal_eV": {"r²SCAN": 1.07, "r²SCAN+rVV10": 0.73, "PBEsol": 0.95}, "mean_from_the_free_atom_eV": {"r²SCAN": -1.47, "r²SCAN+rVV10": -2.06, "PBEsol": -2.15, "HSE06": -1.54, "DD-PBE0": -1.84}, "r²SCAN_lowest_sites": {"cell 1": {"charge_correction_in_that_eV": 0.89, "film's_bonds_changed": {"broken": {"La–O": 4}, "made": {"La–O": 5}}, "neighbours_Å": "O 2.00, O 2.01, O 2.13, O 2.16, La 3.71", "guest's_Bader_charge_e": 2.01, "cell's_moment_μB": 0, "lowest_empty_level": {"over_the_film's_valence_edge_eV": 3.86, "share_on_the_guest": 0.32}}, "cell 2": {"from_its_crystal_eV": 0.71, "charge_correction_in_that_eV": 0.49, "film's_bonds_changed": {"broken": {"La–O": 11, "Si–O": 1}, "made": {"La–O": 10, "Si–O": 1}}, "neighbours_Å": "O 2.05, O 2.06, O 2.09, O 2.23, O 2.31, La 3.43", "guest's_Bader_charge_e": 2.0, "cell's_moment_μB": 0, "highest_filled_level": {"over_the_film's_valence_edge_eV": 0.2, "share_on_the_guest": 0.28}, "atoms_within_3.6_Å_of_the_guest_xyz": "O -1.10 -0.41 -1.67; O -0.23 -1.86 0.86; O -1.88 0.18 0.91; O 0.66 0.67 2.03; O -0.72 2.18 -0.30; La -2.87 1.11 -1.29; O 2.99 1.16 0.93; Si 0.66 -2.62 2.02; Si 2.15 1.22 2.31; La 2.53 1.99 -1.20; Si -2.99 -0.96 1.47; O 2.96 -0.41 -1.96"}}}, "+4": {"mean_from_its_crystal_eV": {"r²SCAN": 2.78, "r²SCAN+rVV10": 2.41, "PBEsol": 2.52}, "mean_from_the_free_atom_eV": {"r²SCAN": 0.24, "r²SCAN+rVV10": -0.38, "PBEsol": -0.58, "HSE06": -0.03, "DD-PBE0": -0.43}, "r²SCAN_lowest_sites": {"cell 1": {"charge_correction_in_that_eV": 1.59, "film's_bonds_changed": {"broken": {"La–O": 26}, "made": {"La–O": 27}}, "neighbours_Å": "O 2.08, O 2.08, O 2.14, O 2.15, O 2.19, O 2.20", "guest's_Bader_charge_e": 2.45, "cell's_moment_μB": 1.0, "guest's_Hirshfeld_moment_μB": 0.3, "highest_filled_level": {"over_the_film's_valence_edge_eV": 0.35, "share_on_the_guest": 0.29}, "lowest_empty_level": {"over_the_film's_valence_edge_eV": 1.32, "share_on_the_guest": 0.29}}, "cell 2": {"from_its_crystal_eV": 2.38, "charge_correction_in_that_eV": 1.27, "film's_bonds_changed": {"broken": {"La–O": 31, "Si–O": 3}, "made": {"La–O": 33, "Si–O": 3}}, "neighbours_Å": "O 1.88, O 1.97, O 2.06, O 2.13", "guest's_Bader_charge_e": 2.26, "cell's_moment_μB": 1.0, "guest's_Hirshfeld_moment_μB": 0.34, "highest_filled_level": {"over_the_film's_valence_edge_eV": 0.0, "share_on_the_guest": 0.32}, "lowest_empty_level": {"over_the_film's_valence_edge_eV": 1.18, "share_on_the_guest": 0.33}}}}, "+5": {"mean_from_its_crystal_eV": {"r²SCAN": 3.81, "r²SCAN+rVV10": 3.45, "PBEsol": 3.61}, "mean_from_the_free_atom_eV": {"r²SCAN": 1.27, "r²SCAN+rVV10": 0.66, "PBEsol": 0.51, "HSE06": 0.71, "DD-PBE0": 0.18}, "r²SCAN_lowest_sites": {"cell 1": {"charge_correction_in_that_eV": 2.59, "film's_bonds_changed": {"broken": {"La–O": 28}, "made": {"La–O": 27}}, "neighbours_Å": "O 1.89, O 1.96, O 1.98, O 2.02, O 2.04, O 2.11", "guest's_Bader_charge_e": 3.09, "cell's_moment_μB": 0, "lowest_empty_level": {"over_the_film's_valence_edge_eV": 2.38, "share_on_the_guest": 0.28}}, "cell 2": {"from_its_crystal_eV": 3.29, "charge_correction_in_that_eV": 2.13, "film's_bonds_changed": {"broken": {"La–O": 30, "Si–O": 3}, "made": {"La–O": 31, "Si–O": 3}}, "neighbours_Å": "O 1.85, O 1.88, O 2.03, O 2.05, O 2.06", "guest's_Bader_charge_e": 2.88, "cell's_moment_μB": 0, "highest_filled_level": {"over_the_film's_valence_edge_eV": -1.02, "share_on_the_guest": 0.01}, "lowest_empty_level": {"over_the_film's_valence_edge_eV": 2.43, "share_on_the_guest": 0.28}}}}}, "doubts": ["Some of these results are doubtful; see the notes after them."], "notes_on_the_results": {"doubts": ["At charge +4 in cell 1, the film ends 0.11 eV lower in r²SCAN once the guest is taken out again, and that gain isn't counted.", "At charge +5 in cell 1, the film ends 0.11 eV lower in r²SCAN once the guest is taken out again, and that gain isn't counted."]}, "run_times": ["the guest's starting places, by geometry alone, 2 runs: 13 to 14 s each on 4 vCPUs (AMD EPYC 9755).", "relaxations with a learned potential, and not DFT, 28 runs (111 atoms): 7 to 62 s each on one shared H100.", "relaxations at each charge, in r²SCAN at the searches' cutoff, in our DFT code, 2 runs (111 atoms): 223 to 241 s each on one H100.", "relaxations at each charge, in r²SCAN at the searches' cutoff, in our DFT code, 15 runs (111 atoms): 353 to 2,801 s each on 4 vCPUs (AMD EPYC 9755).", "relaxations of the film with the guest taken out, in r²SCAN at the searches' cutoff, in our DFT code, 10 runs (110 atoms): 240 to 1,407 s each on 4 vCPUs (AMD EPYC 9755).", "single points in r²SCAN, with the search for lower states, in our DFT code, 11 runs (110 atoms): 70 to 585 s each on 8 vCPUs (AMD EPYC 9755).", "single points in r²SCAN, then r²SCAN+rVV10, then PBEsol, with the search for lower states, in our DFT code, 16 runs (110 to 111 atoms): 94 to 665 s each on 8 vCPUs (AMD EPYC, AMD EPYC 9755, AMD EPYC 9845, Intel Xeon).", "single points in HSE06, then DD-PBE0, with the search for lower states, in our DFT code, 2 runs (110 atoms): 14 to 22 s each on one H200.", "single points in HSE06, then DD-PBE0, with the search for lower states, in our DFT code, 14 runs (111 atoms): 17 to 52 s each on one H100.", "the free atom in r²SCAN, in our DFT code (1 atoms): 38 s on 8 vCPUs (AMD EPYC).", "the free atom in r²SCAN+rVV10, in our DFT code (1 atoms): 64 s on 8 vCPUs (AMD EPYC).", "the free atom in PBEsol, in our DFT code (1 atoms): 25 s on 8 vCPUs (AMD EPYC).", "the free atom in HSE06, in our DFT code (1 atoms): 30 s on 8 vCPUs (AMD EPYC).", "the free atom in DD-PBE0, in our DFT code (1 atoms): 42 s on 8 vCPUs (AMD EPYC 9755).", "the guest's own crystal, relaxed in r²SCAN, in our DFT code (2 atoms): 23 s on 8 vCPUs (AMD EPYC).", "the guest's own crystal, relaxed in r²SCAN+rVV10, in our DFT code (2 atoms): 21 s on 8 vCPUs (AMD EPYC).", "the guest's own crystal, relaxed in PBEsol, in our DFT code (2 atoms): 15 s on 8 vCPUs (AMD EPYC)."]}